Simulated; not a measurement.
{"formula": "CaLaZn10", "space_group": "Pmmm", "property": "plasma frequency and Fermi velocity", "method": {"name": "r²SCAN", "program": "The DFT code and BoltzTraP2 26.3.1", "known_error": "In our tests on 28 metals, its plasma frequencies missed the measured ones by 13% in the median and were mostly too high, most of all in the magnets Fe and FeSn, at 1.7 and 2.6 times the measured."}, "notes": ["BoltzTraP2 interpolated the bands from 1143 irreducible k-points. The sums over the Fermi surface are at 300 K, without spin–orbit coupling. The plasma frequency is Drude's, unscreened. All electrons are taken to have one mean free path λ, which isn't calculated. Correlations that make electrons heavier are left out."], "structure": {"cell": {"a": 4.194, "b": 5.361, "c": 9.32}, "sites": [["Ca", "1a", 0, 0, 0], ["La", "1g", 0, 0.5, 0.5], ["Zn", "1d", 0.5, 0, 0.5], ["Zn", "1f", 0.5, 0.5, 0], ["Zn", "2q", 0, 0, 0.3234], ["Zn", "2r", 0, 0.5, 0.1588], ["Zn", "4v", 0.5, 0.2518, 0.2509]], "relaxed_in": "r²SCAN", "starting_structure": "a calculated one from the Alexandria database"}, "values": {"plasma_frequency_eV": 4.75, "rms_fermi_velocity_1e5_m_per_s": 6.86, "resistivity_times_mean_free_path_1e-16_ohm_m2": 16.2, "lowest_plasma_frequency_eV": 3.77, "highest_plasma_frequency_eV": 5.75, "resistivity_times_mean_free_path_along_best_axis_1e-16_ohm_m2": 12.2, "resistivity_times_mean_free_path_along_worst_axis_1e-16_ohm_m2": 23.2}, "ground_state": {"method": "r²SCAN", "program": "dft", "energy_above_hull_meV_per_atom": 1, "magnetic_order": "none"}, "notes_on_the_results": {"notes": ["The plasma frequency is 5.75 eV along a, 4.53 along b and 3.77 along c, with a root mean square of 4.75. On their own k-mesh, these sums have 0.32 states per eV and atom at the Fermi level.", "The resistivity times λ is 12.2 × 10⁻¹⁶ Ω m² along a, 16.5 along b and 23.2 along c, with a harmonic mean of 16.2."]}, "run_times": {"this_property": ["r²SCAN single point with band energies, 7 runs (12 atoms, 210 k-points): from 11 s (bands at 75 k-points) to 30 s (bands at 1,143 k-points) on 16 vCPUs (AMD EPYC), summing to 2.5 min.", "BoltzTraP2, band interpolation and Boltzmann transport, 4 runs (12 atoms, 6 bands): from 8 s (75 irreducible k-points) to 12 s (1,143 irreducible k-points) on 4 vCPUs (Intel Xeon), summing to 37 s.", "Together these used 42 vCPU-minutes."]}}